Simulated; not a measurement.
{"formula": "BaSr2SnS4", "space_group": "Imma", "property": "orbital make-up of the electronic states", "method": {"name": "r²SCAN+rVV10, with Löwdin's projections of the states", "program": "our DFT code", "known_error": "In our tests on 61 crystals, our DFT code and VASP agreed within 0.05 eV on a centre and 1 point on a share nine times in ten, but another choice of orbitals often changes a share by 10 to 60% of itself, and typically moves a centre by 0.1 eV, or by 0.3 for an early metal's d and 0.7 for a metal's p."}, "notes": ["Our DFT code projects the states on free atoms' orbitals, made orthogonal by Löwdin's method, and our own script averages over energy, so counts and shares are approximate.", "A shell's centre is the mean energy of the middle 80% of its filled states, over all its element's atoms, and its marks are the means around their 10% and 90% points. Its count includes its share of the bonds, so a formally empty shell has one too.", "Energies are from the valence-band top, and states are counted down to −17 eV. A shell may have gaps between its marks, so its centre is a mean and needn't be a level. Weight in a distant band can pull a mark far out, and the centre too.", "The shares of the highest filled and the lowest empty state are means over any states that are degenerate with them. Those within 0.3 eV can differ, since a flatter band nearby can outweigh that state.", "The rest of the states lies in shells that aren't named, such as most elements' outer s, or in no orbital, as between the atoms. Most metals' empty p shells aren't projected on, so their neighbours' counts and shares take in part of that weight.", "The empty d shells of Ba and Sr are projected on for the shares, and not for the counts.", "The d shells of Ba and Sr are wide enough to take in part of the neighbours' states, so their weight in the filled states can be too high.", "These states are calculated without spin–orbit coupling, which would split Ba 5p and Sn 5p.", "The remaining notes are on the crystal's structure and ground state.", "The gap in r²SCAN+rVV10 is typically 20 to 30% too narrow, by our tests."], "structure": {"cell": {"a": 8.586, "b": 8.603, "c": 12.142}, "sites": [["Ba", "4c", 0.25, 0.25, 0.25], ["Sr", "4a", 0, 0, 0], ["Sr", "4d", 0.25, 0.25, 0.75], ["Sn", "4b", 0, 0, 0.5], ["S", "8h", 0, 0.0102, 0.7491], ["S", "8i", 0.2484, 0.25, 0.505]], "relaxed_in": "r²SCAN+rVV10", "starting_structure": "a calculated one from the Alexandria database"}, "values": {"filled_shells": {"Ba 5p": {"electrons_per_atom": 6.0, "centre_eV": -12.02, "lower_mark_eV": -12.8, "upper_mark_eV": -10.6}, "Sn 5s": {"electrons_per_atom": 1.9, "centre_eV": -5.1, "lower_mark_eV": -7.2, "upper_mark_eV": -0.2}, "Sn 5p": {"electrons_per_atom": 1.6, "centre_eV": null, "lower_mark_eV": null, "upper_mark_eV": -2.1}, "S 3p": {"electrons_per_atom": 5.3, "centre_eV": -1.78, "lower_mark_eV": -3.2, "upper_mark_eV": -0.9}}, "shares_within_0.3_eV_of_the_valence_band_top_percent": {"S 3p": 60, "Sn 5s": 25, "Sr 4d": 9, "Ba 5d": 3, "the rest": 3}, "shares_within_0.3_eV_of_the_conduction_band_bottom_percent": {"Sr 4d": 33, "Ba 5d": 25, "Sn 5p": 22, "S 3p": 6, "the rest": 14}, "shares_of_the_highest_filled_state_percent": {"S 3p": 64, "Sn 5s": 26, "Ba 5d": 3, "Sr 4d": 3, "the rest": 3}, "shares_of_the_lowest_empty_state_percent": {"Sr 4d": 52, "Ba 5d": 41, "S 3p": 2, "the rest": 5}}, "ground_state": {"method": "r²SCAN+rVV10", "program": "our DFT code", "energy_above_hull_meV_per_atom": 86, "magnetic_order": "none"}, "notes_on_the_results": {"notes": ["Part of Sn 5p lies far down, among the s bands, which pull its lower mark down to −11.2 eV, and can pull its centre too, which comes out at −3.46 eV, so neither is given as a value.", "The highest energy at which Ba 5p holds most of the states is −11.86 eV, with no empty range between that and the next filled states."]}, "run_times": {"this_property": ["Our DFT code, r²SCAN+rVV10 single point with density of states, 2 runs (16 atoms, 4×4×4 k-mesh, 9×9×9 k-mesh for the density of states): 44 to 47 s each on 16 vCPUs (AMD EPYC).", "Of these, the runs added for the analysis of the shells (methods run: r²SCAN+rVV10) used 13 vCPU-minutes.", "Of these, the runs added for the analysis of the band edges (methods run: r²SCAN+rVV10) used 12 vCPU-minutes.", "A calculation may also rest on runs that weren't added for it."]}}